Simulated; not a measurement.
{"formula": "Hf2NiPt9", "space_group": "P4/mmm", "property": "magnetic moments under pressure", "method": {"name": "r²SCAN, from cells of slightly less and more volume with the shape and atoms relaxed, at 0 K", "program": "dft", "known_error": "In our tests of r²SCAN on three strongly magnetic metals, the net moment's fall with pressure was within 12% of the measured one in two of them, but three times too small in YFe₂, and in 29 crystals whose d ln m/d ln V was 1 or more, another meta-GGA found no magnetic order in half, and typically differed by a factor of two in the rest."}, "notes": ["The values leave out spin–orbit coupling.", "The remaining notes are on the crystal's structure and ground state.", "r²SCAN can give a metal moments that are too large, or that the real one lacks, and can choose the wrong order."], "caution": "Some of these results are doubtful; see the notes after them.", "structure": {"cell": {"a": 3.964, "c": 11.879}, "sites": [["Hf", "2g", 0, 0, 0.3258], ["Ni", "1a", 0, 0, 0], ["Pt", "1c", 0.5, 0.5, 0], ["Pt", "2e", 0, 0.5, 0.5], ["Pt", "2h", 0.5, 0.5, 0.3315], ["Pt", "4i", 0, 0.5, 0.1622]], "relaxed_in": "r²SCAN", "starting_structure": "a calculated one from the Alexandria database"}, "values": {"log_moment_slope_with_log_volume": 1.05, "hydrostatic_bulk_modulus_GPa": 243}, "ground_state": {"method": "r²SCAN", "program": "dft", "energy_above_hull_meV_per_atom": 9, "magnetic_order": "antiferromagnetic"}, "notes_on_the_results": {"notes": ["With 2% less and more volume (steps of 0.02 in ln V), and the shape and atoms relaxed, in the same magnetic order, the pressure changes by +5.09 and −4.61 GPa, which is a bulk modulus of 243 GPa. Each 1% of volume changes a by 0.34% and c by 0.32%.", "The integral of the spin density's size, which is 0.13 μB per atom, changes by −2.41% when squeezed and by +1.77% when stretched, so d ln m/d ln V is 1.05.", "Its elastic constants didn't settle whether the structure is mechanically stable, and these results are for it with its symmetry kept."]}, "run_times": {"this_property": ["r²SCAN relaxation in a fixed cell, 6 runs (24 atoms, 280 k-points, spin-polarised): from 3.0 min (2 steps) to 6.0 min (3 steps) on 16 vCPUs (Intel Xeon), summing to 26 min."]}}